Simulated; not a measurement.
{"formula": "LiVHP3O10", "space_group": "P2/c", "property": "electric field gradients and quadrupole couplings", "method": {"name": "r²SCAN+U (U = 1 eV on V)", "program": "dft", "known_error": "In our tests on 74 crystals, none a known magnet or with a U, 83 quadrupole couplings lay typically 10% from the measured ones, but small ones can be far off, and in four salts with nearly degenerate d orbitals Fe's Mössbauer splittings were mostly 1.6 to 3 times too large."}, "notes": ["The gradients are for atoms at rest. Vzz is the tensor's principal value of largest size. A coupling is the size of eQVzz/h, for the isotope's tabulated quadrupole moment Q (Stone, IAEA, INDC(NDS)-0833, 2021). A site's number counts its element's sites in the structure's order.", "The gradients are those of the magnetic state, whose order, uneven filling of the orbitals or slight distortion can give a site a gradient or an asymmetry that the structure's symmetry forbids. Where it makes a site's atoms differ, the largest is given. An NQR line leaves out the hyperfine field of that order, which would split it.", "Our tests had no ²H. Where water or a CH₃, NH₃ or NH₄ group turns, a measured coupling is an average, and can be far smaller.", "The remaining notes are on the crystal's structure and ground state.", "In our tests on oxides, the gap in r²SCAN with a U missed measured ones by 0.5 eV on average, and was about as often too wide as too narrow.", "r²SCAN+U can choose the wrong magnetic order, or give one to a crystal that really has none."], "caution": "Some of these results are doubtful; see the notes after them.", "values": {"sites": {"Li": {"Vzz_1e21_V_per_m2": -0.158, "asymmetry": 0.85, "isotope": "7Li", "quadrupole_coupling_size_MHz": 0.153, "highest_NQR_line_MHz": 0.085}, "V": {"Vzz_1e21_V_per_m2": -7.24, "asymmetry": 0.16, "Vzz_axis": "at 82° to its shortest bond (to O)", "isotope": "51V", "quadrupole_coupling_size_MHz": 9.11, "highest_NQR_line_MHz": 1.95}, "H": {"Vzz_1e21_V_per_m2": 0.43, "asymmetry": 0.78, "isotope": "2H", "quadrupole_coupling_size_MHz": 0.029, "highest_NQR_line_MHz": 0.028}, "P1": {"Vzz_1e21_V_per_m2": -6.05, "asymmetry": 0.54}, "P2": {"Vzz_1e21_V_per_m2": 6.39, "asymmetry": 0.26}, "O1": {"Vzz_1e21_V_per_m2": 8.69, "asymmetry": 0.98, "isotope": "17O", "quadrupole_coupling_size_MHz": 5.38, "highest_NQR_line_MHz": 1.43}, "O2": {"Vzz_1e21_V_per_m2": 8.91, "asymmetry": 0.1, "isotope": "17O", "quadrupole_coupling_size_MHz": 5.51, "highest_NQR_line_MHz": 1.65}, "O3": {"Vzz_1e21_V_per_m2": 8.71, "asymmetry": 0.54, "isotope": "17O", "quadrupole_coupling_size_MHz": 5.39, "highest_NQR_line_MHz": 1.54}, "O4": {"Vzz_1e21_V_per_m2": 13.6, "asymmetry": 0.35, "isotope": "17O", "quadrupole_coupling_size_MHz": 8.43, "highest_NQR_line_MHz": 2.47}, "O5": {"Vzz_1e21_V_per_m2": 8.89, "asymmetry": 0.23, "isotope": "17O", "quadrupole_coupling_size_MHz": 5.51, "highest_NQR_line_MHz": 1.63}}}, "structure": {"cell": {"a": 8.646, "b": 5.063, "c": 11.745, "beta": 123.61}, "sites": [["Li", "2e", 0, 0.2411, 0.25], ["V", "2b", 0.5, 0.5, 0], ["H", "2a", 0, 0, 0], ["P", "2f", 0.5, 0.7501, 0.25], ["P", "4g", 0.2521, 0.0099, 0.9837], ["O", "4g", 0.0447, 0.0428, 0.4204], ["O", "4g", 0.288, 0.2988, 0.976], ["O", "4g", 0.3196, 0.1792, 0.4206], ["O", "4g", 0.3473, 0.0535, 0.6431], ["O", "4g", 0.4175, 0.4062, 0.8118]], "relaxed_in": "r²SCAN+U (U = 1 eV on V)", "starting_structure": "a calculated one from the Alexandria database"}, "ground_state": {"method": "r²SCAN+U", "program": "dft", "energy_above_hull_meV_per_atom": 46, "magnetic_order": "ferromagnetic", "kind_of_order_is_decided_in_this_method": false}, "notes_on_the_results": {"notes": ["By Löwdin's projections, V's d orbitals hold 3.15 electrons, and dxy + dx²−y² − (dxz + dyz)/2 − dz² is −0.69, with z along the axis of Vzz. These counts move charge from anions to cations, so they compare only between sites with like neighbours, and to about 0.03 electron. A positive imbalance makes Vzz more positive, but uneven p orbitals, which aren't counted, often outweigh it.", "Where the asymmetry is near 1, Vzz's sign and axis say little.", "The remaining notes are on the crystal's structure and ground state.", "The magnetic order is undecided, since the lowest states are too close to rank with confidence.", "The electrons with a U may settle in several states, and this is the lowest that a search found in this cell."]}, "run_times": {"this_property": ["r²SCAN+U single point with electric field gradients (32 atoms, 96 k-points, spin-polarised): 50 s on 16 vCPUs (Intel Xeon).", "r²SCAN+U single point (32 atoms, 96 k-points, spin-polarised): 95 s on 16 vCPUs (Intel Xeon).", "Together these used 39 vCPU-minutes."]}}